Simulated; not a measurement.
{"formula": "MgMoO4·H2O", "space_group": "P-1", "property": "point defect", "of": {"defect": "H vacancy", "site": ["H", "2i", 0.424, 0.9057, 0.8126]}, "method": {"name": "HSE06 supercell at one k-point, with the atoms held where r²SCAN left them after a search in PBEsol, and corrected for its size", "program": "VASP 6.6.1, with our DFT code for the band gap and the permittivities, and pydefect 0.10.1 for the correction"}, "notes": ["Only the nearest neighbours are listed, so longer bonds may be left out.", "The remaining notes are on the crystal's structure and ground state.", "In a wide-gap oxide of Ti, V, Nb, Ta, Mo or W, the gap in r²SCAN is typically 0 to 15% below the measured edge of absorption, by our tests."], "caution": "Some of these results are doubtful; see the notes after them.", "values": {"host_band_gap_eV": 5.69, "stable_charges": [2, 1, 0, -1], "transition_levels": [{"charges": "+2/+1", "above_valence_band_eV": 0.76, "below_conduction_band_eV": 4.93}, {"charges": "+1/0", "above_valence_band_eV": 1.98, "below_conduction_band_eV": 3.71}, {"charges": "0/-1", "above_valence_band_eV": 2.23, "below_conduction_band_eV": 3.46}]}, "structure": {"cell": {"a": 5.656, "b": 5.832, "c": 6.889, "alpha": 100.8, "beta": 95.12, "gamma": 106.34}, "sites": [["Mg", "2i", 0.1405, 0.2092, 0.1937], ["Mo", "2i", 0.2449, 0.3787, 0.7489], ["O", "2i", 0.1202, 0.1386, 0.8758], ["O", "2i", 0.1428, 0.2687, 0.4944], ["O", "2i", 0.1425, 0.6342, 0.8303], ["O", "2i", 0.4085, 0.0295, 0.2173], ["O", "2i", 0.4243, 0.5292, 0.2066], ["H", "2i", 0.3691, 0.8525, 0.1895], ["H", "2i", 0.424, 0.9057, 0.8126]], "relaxed_in": "r²SCAN", "starting_structure": "a measured one from the Crystallography Open Database"}, "ground_state": {"method": "r²SCAN", "program": "our DFT code", "energy_above_hull_meV_per_atom": 0, "magnetic_order": "none"}, "notes_on_the_results": {"notes": ["Charges from +3 to −1 were calculated, in a supercell of 90 atoms whose images lie 9.8 Å apart. There, at one mean-value k-point, away from Γ, VASP relaxed ten defect structures with PBEsol, and then, with r²SCAN, the best at each charge that the defect held. A relaxation stops, often at its first step in the second functional, once it is predicted to gain under 4 meV more in the first or 8 meV in the second, and that gain is counted. One that runs out of steps may have up to 50 meV left. The size correction (after Kumagai and Oba) uses a static permittivity of 5.4 to 7.4 by axis. Of two sites it is on the one that is lowest at a charge of −1, by 0.14 eV in PBEsol. Its other charges were started only there, and on another site its levels may differ.", "VASP then ran HSE06 on five of the defect's structures and on the perfect cell, with the atoms held. Those are the states that were stable in r²SCAN or might become so, and the hybrid hasn't tested any other charge. The valence-band top is the perfect cell's highest level, moved by r²SCAN's step from its k-point to the true top, and the gap of 5.7 eV is HSE06's by our DFT code.", "As the Fermi level rises through the gap, the defect's charge goes from +2 to +1, then 0, then −1. (+2/+1) lies 0.76 eV above the valence-band top and 4.93 eV below the conduction-band bottom. (+1/0) lies 1.98 eV above the valence-band top and 3.71 eV below the conduction-band bottom. (0/−1) lies 2.23 eV above the valence-band top and 3.46 eV below the conduction-band bottom.", "Counting from the valence-band top, the study from r²SCAN's energies, in the same gap, has (+2/+1) at 0.66 eV; (+1/0) at 1.75 eV; (0/−1) at 2.28 eV.", "At a charge of −1, one H atom nearby moves 1.3 Å, to lie between two empty sites, and then has 2 O at 1.22 to 1.25 Å. At a charge of 0, with one unpaired electron and 92% of the atoms' spin on two O, one O atom nearby moves 1.3 Å away from the site, and then has 1 H at 0.98 Å. At a charge of +1, one O atom nearby moves 1.6 Å away from the site, and then has 1 H at 1.08 Å. At a charge of +2, with one unpaired electron and 67% of the atoms' spin on one O, one O atom nearby moves 1.2 Å away from the site, and then has 1 O at 1.36 Å, while one other O atom moves 0.7 Å.", "At a charge of +3, HSE06 leaves a force of 1.3 eV/Å, net of any in the perfect cell, on an atom of a localised state that misses being stable by 0.14 eV, so that state might gain up to some tenths of an eV by relaxing.", "In the study in r²SCAN, the last hole at a charge of +2 is bound hardly more deeply, if at all, than one that traps itself in the perfect crystal, which gains 0.91 eV with its self-interaction avoided. So it may belong or pass to the host, and that charge may not be stable. In such a compound of Mo, HSE06's gap may be too wide as well as too narrow, and the levels' depths err with it."], "on_the_method": {"known_error": "This sort of defect wasn't checked systematically, but donors' levels deeper than 0.1 eV were 0.3 eV from measured ones on average, and anion vacancies' 0.5 eV."}}, "run_times": {"this_property": ["Our DFT code, r²SCAN single point (18 atoms, 48 k-points): 9 s on 4 vCPUs (AMD EPYC).", "Our DFT code, HSE06 single point with band energies (18 atoms, 30 k-points, bands at 4 k-points): 66 s on 16 vCPUs (AMD EPYC).", "Our DFT code, r²SCAN single point with band energies (18 atoms, 100 k-points, bands at 4 k-points): 9 s on 16 vCPUs (AMD EPYC).", "Our DFT code, r²SCAN DFPT Γ-point phonons, permittivity and Born charges with their ground state (18 atoms, 48 k-points, further k-points of its own for the field's response): 34 s on 16 vCPUs (AMD EPYC).", "pydefect, finite-size charge corrections, 15 runs: 2 to 3 s each on 4 vCPUs (AMD EPYC), summing to 34 s.", "Its runs, timed or not, include those on the perfect crystal, and the semilocal search for the defect's structures."]}}